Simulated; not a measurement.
{"formula": "K2AgAs3Se6", "space_group": "P2_1/c", "property": "point defect", "of": {"defect": "Ag on As's site", "site": ["As", "4e", 0.2816, 0.0919, 0.6575]}, "method": {"name": "HSE06 supercell at one k-point, with the atoms held where r²SCAN+rVV10 left them after a search in PBEsol, and corrected for its size", "program": "VASP 6.6.1, with our DFT code for the band gap and the permittivities, and pydefect 0.10.1 for the correction"}, "notes": ["Charges from +2 to −4 were calculated, in a supercell of 96 atoms whose images lie 14.7 Å apart. There, at one mean-value k-point, away from Γ, VASP relaxed 24 defect structures with PBEsol, and then, with r²SCAN+rVV10, the best at each charge that the defect held. A relaxation stops, often at its first step in the second functional, once it is predicted to gain under 4 meV more in the first or 8 meV in the second, and that gain is counted. One that runs out of steps may have up to 50 meV left. The size correction (after Kumagai and Oba) uses a static permittivity of 8.9 to 11.8 by axis. Of three sites it is on the one that is lowest at a charge of −2, by 0.09 and 0.46 eV in PBEsol. Its other charges were started only there, and on another site its levels may differ.", "VASP then ran HSE06 on four of the defect's structures and on the perfect cell, with the atoms held. Those are the states that were stable in r²SCAN or might become so, with any other spin that lay lowest in PBEsol but that neither of the two could hold, and the hybrid hasn't tested any other charge. The valence-band top is the perfect cell's highest level, moved by r²SCAN's step from its k-point to the true top, and the gap of 2.1 eV is HSE06's by our DFT code.", "Where Ag has a partly filled d or f shell, its levels are less sure, since its structures and spins come from semilocal functionals, and a hybrid too can misplace such a shell.", "Each charge's spin was chosen at a k-point that splits degenerate levels, and in PBEsol unless another came close there, so a higher one may be the true one. Only the nearest neighbours are listed, so longer bonds may be left out.", "The remaining notes are on the crystal's structure and ground state.", "r²SCAN+rVV10 puts Cu's and Ag's filled d levels too high, so such a compound's gap is typically 0.6 to 1.1 eV too narrow, and can close."], "caution": "Some of these results are doubtful; see the notes after them.", "structure": {"cell": {"a": 12.598, "b": 7.504, "c": 17.93, "beta": 127.96}, "sites": [["K", "4e", 0.0846, 0.1175, 0.2399], ["K", "4e", 0.2813, 0.6331, 0.6133], ["Ag", "4e", 0.0266, 0.0097, 0.4269], ["As", "4e", 0.2816, 0.0919, 0.6575], ["As", "4e", 0.3341, 0.558, 0.3699], ["As", "4e", 0.3863, 0.169, 0.5066], ["Se", "4e", 0.0889, 0.2234, 0.056], ["Se", "4e", 0.1527, 0.6924, 0.229], ["Se", "4e", 0.2158, 0.0943, 0.9196], ["Se", "4e", 0.2522, 0.5844, 0.959], ["Se", "4e", 0.3839, 0.2098, 0.8142], ["Se", "4e", 0.4582, 0.2426, 0.6644]], "relaxed_in": "r²SCAN+rVV10", "starting_structure": "a measured one from the Crystallography Open Database"}, "values": {"host_band_gap_eV": 2.14, "stable_charges": [1, 0, -2], "further_charges_may_be_stable": true, "transition_levels": [{"charges": "+1/0", "above_valence_band_eV": 0.04, "below_conduction_band_eV": 2.1}, {"charges": "0/-2", "above_valence_band_eV": 1.08, "below_conduction_band_eV": 1.06}]}, "ground_state": {"method": "r²SCAN+rVV10", "program": "our DFT code", "energy_above_hull_meV_per_atom": 0, "magnetic_order": "none"}, "notes_on_the_results": {"notes": ["As the Fermi level rises through the gap, the defect's charge goes from +1 to 0, then −2. (+1/0) lies 0.04 eV above the valence-band top and 2.10 eV below the conduction-band bottom. (0/−2) lies 1.08 eV above the valence-band top and 1.06 eV below the conduction-band bottom. It takes more than one electron at once, but there the charge −1 lies 0.04 eV higher, so near that a negative U isn't shown.", "Counting from the valence-band top, the study from r²SCAN+rVV10's energies, in the same gap, has (+1/0) at 0.11 eV; (0/−1) at 0.82 eV; (−1/−2) at 1.08 eV.", "At a charge of −2, it has 3 Se at 2.56 to 2.64 Å and 2 Ag at 2.96 to 3.02 Å, where As had 3 Se at 2.39 to 2.43 Å, and lies 0.6 Å off the site. At a charge of 0, it has 3 Se at 2.54 to 2.73 Å and 2 Ag at 2.80 to 2.88 Å, where As had 3 Se at 2.39 to 2.43 Å (of which 1 Se is now 3.40 Å away), and lies 1.1 Å off the site, and 2 Se atoms have moved 0.8 to 1.0 Å off their sites, and two Se have formed a bond of 2.39 Å. At a charge of +1, with one unpaired electron and 76% of the atoms' spin on three Se and one Ag, it has 5 Se at 2.66 to 2.93 Å and 1 Ag at 3.06 Å, where As had 3 Se at 2.39 to 2.43 Å, and lies 0.7 Å off the site, and one Se atom has moved 1.2 Å off its site, and two Se have formed a bond of 2.41 Å.", "The level (+1/0) lies so near the valence-band top that the charge +1 may not be stable."], "on_the_method": {"known_error": "This sort of defect wasn't checked systematically, but donors' levels deeper than 0.1 eV were 0.3 eV from measured ones on average, and anion vacancies' 0.5 eV."}}, "run_times": {"this_property": ["Our DFT code, r²SCAN single point, 2 runs (48 atoms): 25 s (12 k-points) and 40 s (32 k-points) on 16 vCPUs (Intel Xeon).", "Our DFT code, r²SCAN single point with band energies, 4 runs (48 atoms): from 31 s (18 k-points, bands at 4 k-points) to 2.2 min (12 k-points, bands at 55 k-points) on 16 vCPUs, summing to 5.6 min.", "Our DFT code, HSE06 single point with band energies (48 atoms, 4 k-points, bands at 3 k-points): 1.8 h on 32 vCPUs (Intel Xeon).", "Our DFT code, r²SCAN DFPT Γ-point phonons, permittivity and Born charges with their ground state (48 atoms, 12 k-points, further k-points of its own for the field's response): 22 min on 16 vCPUs (Intel Xeon).", "pydefect, finite-size charge corrections, 38 runs: 2 to 6 s each on 4 vCPUs (AMD EPYC), summing to 1.8 min.", "Its runs, timed or not, include those on the perfect crystal, and the semilocal search for the defect's structures."]}}